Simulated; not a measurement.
{"formula": "CuH2P2O7", "space_group": "C2/c", "property": "relaxed structure and formation energy", "method": {"name": "r²SCAN+rVV10", "program": "dft", "known_error": "On molecular and organic crystals with hydrogen in our tests, none with a Hubbard U, it put 14 formation energies 0.1 eV per atom below their measured enthalpies, and made volumes 5% too small, on average. Its competing phases and elements may have used any of our builds. Put on one zero, their energies agreed within 0.13 meV per atom in nine of ten, but about one magnetic run in fifty ended in another state."}, "notes": ["The hull is built from a list of measured and predicted phases of these elements, in the same method. Most of those were relaxed by a learned potential and then loosely by DFT, which in a few left the potential's cell as it was.", "In our tests the cohesive energies of 22 transition metals missed by 0.4 eV per atom on average, and a compound carries its elements' errors in proportion.", "A label such as O1 counts that element's sites, in the structure's order.", "The formation energy is relative to fcc Cu, H₂ molecules, black P (measured enthalpies usually start from red P or else from white P, which lies higher) and O₂ molecules.", "Our list of phases has no other structure of this formula, so none was compared.", "Without a U, the gap in r²SCAN+rVV10 of a compound with moments on an open d shell can be several times too narrow.", "r²SCAN+rVV10 can choose the wrong magnetic order, or give one to a crystal that really has none."], "values": {"formation_energy_eV_per_atom": -1.782, "energy_above_hull_meV_per_atom": 14, "cohesive_energy_eV_per_atom": 4.77, "band_gap_eV": 2.11, "gap_is_direct": false, "least_direct_gap_eV": 2.13, "density_g_per_cm3": 3.19, "volume_Å3_per_atom": 10.38, "magnetic_order": "antiferromagnetic", "kind_of_order_is_decided_in_this_method": true, "net_moment_μB_per_formula_unit": 0.0, "dimensions_of_bonding": 1, "is_polar": false, "nearest_neighbours_Å": {"H–O": 1.0, "P–O": 1.51, "Cu–O": 1.92}, "neighbours": {"Cu": "4 O (2 at 1.92 and 2 at 1.94 Å) [CuO₄ square, angles 85 to 95°]", "H": "1 O at 1.00 Å, facing 1 O at 1.65 Å (O–H···O 157°)", "P": "4 O at 1.51 to 1.62 Å", "O1": "2 P at 1.62 Å (118° apart)", "O2 and O3": "1 P at 1.51 to 1.52 Å and 1 Cu at 1.92 to 1.94 Å (P–O–Cu 128 to 130°)", "O4": "1 H at 1.00 Å and 1 P at 1.53 Å"}, "lowest_mixture_of_other_formulas": [{"formula": "H3PO4", "space_group": "P2_1/c", "share_of_atoms": 0.444, "formation_energy_eV_per_atom": -1.641, "structure_is_from": "the Materials Project"}, {"formula": "Cu2P2O7", "space_group": "C2/c", "share_of_atoms": 0.306, "formation_energy_eV_per_atom": -1.849, "structure_is_from": "the Materials Project"}, {"formula": "CuP2O6", "space_group": "C2/c", "share_of_atoms": 0.25, "formation_energy_eV_per_atom": -2.008, "structure_is_from": "the Materials Project"}], "energy_above_that_mixture_meV_per_atom": 14}, "structure": {"cell": {"a": 13.135, "b": 4.72, "c": 8.449, "beta": 108.03}, "sites": [["Cu", "4a", 0, 0, 0], ["H", "8f", 0.2322, 0.1112, 0.1465], ["P", "8f", 0.1108, 0.3858, 0.308], ["O", "4e", 0, 0.5635, 0.25], ["O", "8f", 0.1142, 0.2053, 0.1608], ["O", "8f", 0.1125, 0.2213, 0.4615], ["O", "8f", 0.1907, 0.368, 0.8442]], "relaxed_in": "r²SCAN+rVV10", "before_relaxation": {"source": "a calculated one from the Open Quantum Materials Database", "space_group": "C2/c", "cell": {"a": 13.166, "b": 4.708, "c": 8.236, "beta": 109.63}, "sites": [["Cu", "4a", 0, 0, 0], ["H", "8f", 0.2291, 0.1256, 0.1415], ["P", "8f", 0.1125, 0.3933, 0.3087], ["O", "4e", 0, 0.5708, 0.25], ["O", "8f", 0.1155, 0.2187, 0.1535], ["O", "8f", 0.1163, 0.217, 0.4645], ["O", "8f", 0.1921, 0.3576, 0.8472]]}}, "notes_on_the_results": {"notes": ["DFT reaches this structure both by itself and after a learned potential has taken the relaxation's first steps. No distortion of lower symmetry was looked for, except any that an order of spins or orbitals brings, so the crystal may be unstable against one.", "Through its 4 O, Cu shares corners with 4 P. Through its 4 O, P shares corners with 2 Cu and 1 P (P–O–P 118°).", "The strongest bonds, judged by their lengths, form chains, and the shortest contact between those is H–O at 1.65 Å. Between atoms other than H it is O–O at 2.60 Å.", "The band gap is indirect, from the zone-boundary point k = (0.5, 0.5, 0) to the zone-boundary point k = (0.5, 0.5, −0.5). The least direct gap lies at the zone-boundary point k = (0.5, 0.5, −0.5). Here k is in the reciprocal axes of the conventional cell."]}, "run_times": {"relaxation_and_ground_state": ["The learned potential PET-MAD, first guess at the structure, which DFT may not use (24 atoms): 16 s on 4 vCPUs (AMD EPYC).", "r²SCAN+rVV10 single point, 12 runs (spin-polarised): from 6 s (24 atoms, 36 k-points) to 28 s (48 atoms, 25 k-points, light settings) on 16 vCPUs (Intel Xeon), summing to 2.7 min.", "r²SCAN+rVV10 single point (24 atoms, 36 k-points, light settings): 14 s on 4 vCPUs (Intel Xeon).", "r²SCAN+rVV10 relaxation, 4 runs (24 atoms, spin-polarised): from 18 s (192 k-points, 2 steps) to 37 s (192 k-points, 3 steps) on 16 vCPUs, summing to 1.8 min.", "r²SCAN+rVV10 single point with band energies, 2 runs (24 atoms, 192 k-points, spin-polarised): 36 s (bands at 103 k-points) and 1.7 min (bands at 156 k-points) on 16 vCPUs.", "Together these used 1.8 vCPU-hours."]}}